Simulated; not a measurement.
{"series": "Responses to fields and strains: ZrO2 with 4 X on cation sites, 2 Ge on cation sites and 2 anion vacancies, in a cell of 32 formula units, stress-free", "what_changes": "the element X", "about": "These values are gathered from the members' own records, and the series may have further members that aren't given here. A pair of members is compared in the methods that have both. The methods disagree on it if two put it in opposite orders, each by more than any stated margin, and it's otherwise too close to tell if one is within that margin. Signs are counted likewise. A percentage is null where the mean size is within the margin. Agreement between methods doesn't show that they're right.", "quantities": [{"quantity": "the polar phase's mean static permittivity", "methods_and_checks": ["DFT, for one domain at 0 K, from structures that the learned potential PET-MAD proposed. Each functional has its own relaxations. Against measurements, the static permittivity of stress-free cells in r²SCAN+rVV10 had errors of −31 to +145% (8 values) in HfO2 and its alloys and −11 to +27% (6 values) in ZrO2 and its alloys."], "members": [{"member": "Al", "note": "In r²SCAN+rVV10, r²SCAN, LDA and HSE06 the polar cell lies 26 to 31% of the way from the pure phase to the monoclinic phase or the tetragonal phase, so its piezoelectric constants can be far from an undistorted one's. In PBEsol the polar cell would deform if it were wholly free, so its permittivity is only that of a held cell.", "r²SCAN+rVV10": 25.7, "r²SCAN": 26.1, "LDA": 27.5, "HSE06": 24.6}, {"member": "Y", "note": "In r²SCAN+rVV10, r²SCAN, LDA and HSE06 the polar cell lies 25 to 29% of the way from the pure phase to the tetragonal phase, so its piezoelectric constants can be far from an undistorted one's.", "r²SCAN+rVV10": 32.0, "r²SCAN": 29.7, "PBEsol": 32.9, "LDA": 32.6, "HSE06": 28.4}, {"member": "La", "note": "In every method the polar cell lies 27 to 30% of the way from the pure phase to the tetragonal phase, so its piezoelectric constants can be far from an undistorted one's. Of two searches for the stress-free polar phase, before any neutral vacancy was added, the less distorted cell was kept, which lay 27% of the way to another phase or variant. The other, at 43%, was 5 meV per formula unit lower in r²SCAN+rVV10.", "r²SCAN+rVV10": 26.8, "r²SCAN": 27.2, "PBEsol": 28.3, "HSE06": 26.4}, {"member": "Gd", "note": "In every method the polar cell lies 28 to 31% of the way from the pure phase to the tetragonal phase, so its piezoelectric constants can be far from an undistorted one's.", "r²SCAN+rVV10": 31.5, "r²SCAN": 33.1, "PBEsol": 34.2, "LDA": 29.6, "HSE06": 31.1}]}, {"quantity": "the polar phase's e33, in C/m²", "methods_and_checks": ["DFT, for one domain at 0 K, from structures that the learned potential PET-MAD proposed. Each functional has its own relaxations. Signs are for an axis along the polarisation, as counted from the fluorite structure. This quantity wasn't checked against measurements in HfO2 or ZrO2."], "members": [{"member": "Al", "note": "In r²SCAN+rVV10, r²SCAN, LDA and HSE06 the polar cell lies 26 to 31% of the way from the pure phase to the monoclinic phase or the tetragonal phase, so its piezoelectric constants can be far from an undistorted one's. In PBEsol the polar cell would deform if it were wholly free.", "r²SCAN": -1.78, "LDA": -1.59, "HSE06": -1.55}, {"member": "Y", "note": "In r²SCAN+rVV10, r²SCAN, LDA and HSE06 the polar cell lies 25 to 29% of the way from the pure phase to the tetragonal phase, so its piezoelectric constants can be far from an undistorted one's.", "r²SCAN": -0.58, "PBEsol": -0.79, "LDA": -1.22, "HSE06": -0.52}, {"member": "La", "note": "In every method the polar cell lies 27 to 30% of the way from the pure phase to the tetragonal phase, so its piezoelectric constants can be far from an undistorted one's. Of two searches for the stress-free polar phase, before any neutral vacancy was added, the less distorted cell was kept, which lay 27% of the way to another phase or variant. The other, at 43%, was 5 meV per formula unit lower in r²SCAN+rVV10.", "r²SCAN": -0.61, "PBEsol": -0.79, "HSE06": -0.66}, {"member": "Gd", "note": "In every method the polar cell lies 28 to 31% of the way from the pure phase to the tetragonal phase, so its piezoelectric constants can be far from an undistorted one's.", "r²SCAN": -0.5, "PBEsol": -0.74, "LDA": -1.11, "HSE06": -0.57}]}, {"quantity": "the polar phase's d33 with its plane clamped, in pm/V", "methods_and_checks": ["DFT, for one domain at 0 K, from structures that the learned potential PET-MAD proposed. Each functional has its own relaxations. Signs are for an axis along the polarisation, as counted from the fluorite structure. This quantity wasn't checked against measurements in HfO2 or ZrO2."], "members": [{"member": "Al", "note": "In r²SCAN+rVV10, r²SCAN, LDA and HSE06 the polar cell lies 26 to 31% of the way from the pure phase to the monoclinic phase or the tetragonal phase, so its piezoelectric constants can be far from an undistorted one's. In PBEsol the polar cell would deform if it were wholly free. The polar phase's softest strain has a modulus of 12 GPa in r²SCAN+rVV10, 9 GPa in r²SCAN, 23 GPa in LDA and 17 GPa in HSE06, so the constants d that involve it are uncertain.", "r²SCAN": -11.3, "LDA": -7.8, "HSE06": -7.44}, {"member": "Y", "note": "In r²SCAN+rVV10, r²SCAN, LDA and HSE06 the polar cell lies 25 to 29% of the way from the pure phase to the tetragonal phase, so its piezoelectric constants can be far from an undistorted one's.", "r²SCAN": -1.7, "PBEsol": -2.63, "LDA": -3.84, "HSE06": -1.49}, {"member": "La", "note": "In every method the polar cell lies 27 to 30% of the way from the pure phase to the tetragonal phase, so its piezoelectric constants can be far from an undistorted one's. Of two searches for the stress-free polar phase, before any neutral vacancy was added, the less distorted cell was kept, which lay 27% of the way to another phase or variant. The other, at 43%, was 5 meV per formula unit lower in r²SCAN+rVV10.", "r²SCAN": -2.0, "PBEsol": -2.58, "HSE06": -2.11}, {"member": "Gd", "note": "In every method the polar cell lies 28 to 31% of the way from the pure phase to the tetragonal phase, so its piezoelectric constants can be far from an undistorted one's.", "r²SCAN": -1.56, "PBEsol": -2.53, "LDA": -3.24, "HSE06": -1.78}]}, {"quantity": "the tetragonal phase's mean static permittivity", "methods_and_checks": ["DFT, for one domain at 0 K, from structures that the learned potential PET-MAD proposed. Each functional has its own relaxations. Against measurements, the static permittivity of stress-free cells in r²SCAN+rVV10 had errors of −31 to +145% (8 values) in HfO2 and its alloys and −11 to +27% (6 values) in ZrO2 and its alloys."], "members": [{"member": "Al", "note": "In every method the tetragonal cell has distorted with the cell's own period, and only 46 to 56% of the Hf and Zr that could have eight bonds keep them. That can halve its permittivity.", "r²SCAN+rVV10": 25.0, "r²SCAN": 25.1, "PBEsol": 27.4, "LDA": 27.1, "HSE06": 24.2}, {"member": "Y", "note": "In r²SCAN and HSE06 the tetragonal cell has distorted with the cell's own period, and only 72 to 77% of the Hf and Zr that could have eight bonds keep them. That can halve its permittivity.", "r²SCAN+rVV10": 33.8, "r²SCAN": 34.4, "PBEsol": 37.0, "LDA": 33.5, "HSE06": 32.6}, {"member": "La", "note": "In every method the tetragonal cell has distorted with the cell's own period, and only 21 to 62% of the Hf and Zr that could have eight bonds keep them. That can halve its permittivity.", "r²SCAN+rVV10": 32.7, "r²SCAN": 35.1, "PBEsol": 34.8, "LDA": 32.4, "HSE06": 30.6}, {"member": "Gd", "note": "In r²SCAN+rVV10, r²SCAN, PBEsol and HSE06 the tetragonal cell has distorted with the cell's own period, and only 72 to 77% of the Hf and Zr that could have eight bonds keep them. That can halve its permittivity.", "r²SCAN+rVV10": 30.9, "r²SCAN": 32.7, "PBEsol": 33.0, "LDA": 30.2, "HSE06": 32.2}], "agreement": {"margin": 0.3, "all methods": {"on_each_member's_sign": {"agree": 4, "disagree": 0}, "on_each_pair's_order": {"agree": 4, "disagree": 2}}, "r²SCAN against r²SCAN+rVV10": {"on_each_member's_sign": {"agree": 4, "disagree": 0}, "on_each_pair's_order": {"agree": 5, "disagree": 1}, "mean_difference": 1.23, "mean_absolute_difference_as_percent_of_the_mean_size": 4.0, "mean_absolute_difference_in_changes_between_members_as_percent_of_their_mean_size": 28.7}, "PBEsol against r²SCAN+rVV10": {"on_each_member's_sign": {"agree": 4, "disagree": 0}, "on_each_pair's_order": {"agree": 6, "disagree": 0}, "mean_difference": 2.45, "mean_absolute_difference_as_percent_of_the_mean_size": 8.0, "mean_absolute_difference_in_changes_between_members_as_percent_of_their_mean_size": 12.8}, "LDA against r²SCAN+rVV10": {"on_each_member's_sign": {"agree": 4, "disagree": 0}, "on_each_pair's_order": {"agree": 6, "disagree": 0}, "mean_difference": 0.2, "mean_absolute_difference_as_percent_of_the_mean_size": 2.8, "mean_absolute_difference_in_changes_between_members_as_percent_of_their_mean_size": 29.8}, "HSE06 against r²SCAN+rVV10": {"on_each_member's_sign": {"agree": 4, "disagree": 0}, "on_each_pair's_order": {"agree": 5, "disagree": 1}, "mean_difference": -0.7, "mean_absolute_difference_as_percent_of_the_mean_size": 4.4, "mean_absolute_difference_in_changes_between_members_as_percent_of_their_mean_size": 37.6}}}, {"quantity": "the monoclinic phase's mean static permittivity", "methods_and_checks": ["DFT, for one domain at 0 K, from structures that the learned potential PET-MAD proposed. Each functional has its own relaxations. Against measurements, the static permittivity of stress-free cells in r²SCAN+rVV10 had errors of −31 to +145% (8 values) in HfO2 and its alloys and −11 to +27% (6 values) in ZrO2 and its alloys."], "members": [{"member": "Al", "r²SCAN+rVV10": 19.6, "r²SCAN": 19.7, "PBEsol": 20.5, "LDA": 19.2, "HSE06": 19.3}, {"member": "Y", "r²SCAN+rVV10": 18.8, "r²SCAN": 19.2, "PBEsol": 19.5, "LDA": 18.3, "HSE06": 18.6}, {"member": "La", "note": "In HSE06 the monoclinic cell lies 28% of the way from the pure phase to the polar phase, so its permittivity can be far from an undistorted one's.", "r²SCAN+rVV10": 20.3, "PBEsol": 21.3, "LDA": 19.9, "HSE06": 22.7}, {"member": "Gd", "r²SCAN+rVV10": 19.3, "r²SCAN": 19.6, "PBEsol": 19.9, "LDA": 18.7, "HSE06": 19.1}], "agreement": {"margin": 0.2, "all methods": {"on_each_member's_sign": {"agree": 4, "disagree": 0}, "on_each_pair's_order": {"agree": 5, "disagree": 0, "too_close_to_tell": 1}}, "PBEsol against r²SCAN+rVV10": {"on_each_member's_sign": {"agree": 4, "disagree": 0}, "on_each_pair's_order": {"agree": 6, "disagree": 0}, "mean_difference": 0.8, "mean_absolute_difference_as_percent_of_the_mean_size": 4.1, "mean_absolute_difference_in_changes_between_members_as_percent_of_their_mean_size": 29.2}, "LDA against r²SCAN+rVV10": {"on_each_member's_sign": {"agree": 4, "disagree": 0}, "on_each_pair's_order": {"agree": 6, "disagree": 0}, "mean_difference": -0.475, "mean_absolute_difference_as_percent_of_the_mean_size": 2.4, "mean_absolute_difference_in_changes_between_members_as_percent_of_their_mean_size": 14.6}, "HSE06 against r²SCAN+rVV10": {"on_each_member's_sign": {"agree": 4, "disagree": 0}, "on_each_pair's_order": {"agree": 5, "disagree": 0, "too_close_to_tell": 1}, "mean_difference": 0.425, "mean_absolute_difference_as_percent_of_the_mean_size": 4.0, "mean_absolute_difference_in_changes_between_members_as_percent_of_their_mean_size": 168.7}, "r²SCAN against r²SCAN+rVV10": {"on_each_member's_sign": {"agree": 3, "disagree": 0}, "on_each_pair's_order": {"agree": 2, "disagree": 0, "too_close_to_tell": 1}, "mean_difference": 0.267, "mean_absolute_difference_as_percent_of_the_mean_size": 1.4, "mean_absolute_difference_in_changes_between_members_as_percent_of_their_mean_size": 37.5}}}]}